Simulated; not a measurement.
{"material": "amorphous Sc₀.₆Zr₀.₄O₁.₇ on GaN", "family": "amorphous insulators on GaN and silicon carbide", "design": {"channel": "GaN", "host": "Sc", "guest": "Zr", "share": 0.4, "nitrogen": 0}, "what": "one periodic stack of amorphous Sc₀.₆Zr₀.₄O₁.₇ and GaN(0001), with two interfaces", "formula": "Ga120Sc24Zr16H18N120O77", "method": "Quenched from the melt with the learned potential PET-MAD, and partly relaxed in r²SCAN with the channel's inner planes held. The barriers use this stack's line-up, HSE06 edges for the channel, and dielectric-dependent PBE0 edges for the vibrating glass. The channel is two mirrored halves, whose backs are capped with hydrogen and face each other across a gap.", "check_against_measurements": {"summary": "Barriers for holes were compared with 18 photoemission values from three groups, mostly of simple oxides on GaN. A change of insulator within one group's values was 0.63 eV off, against 1.03 eV for predicting no change, but among the metal oxides alone it was hardly better than predicting no change. Barriers for electrons failed the same check (1.6 eV off, no better than no change), and oxynitrides, the interface's own dipole and the other properties are unchecked.", "properties": {"barrier for holes": {"bar": "missed, with an error in a change of 0.63 eV, where 0.5 was allowed and predicting no change gives 1.03", "least_change_taken_as_resolved": "0.65 eV"}}, "failed": {"barrier for electrons": "an error in a change of 1.63 eV, against a bar of 0.50 and 1.60 for predicting no change"}}, "known_limit": "Against 12 measured cases on GaN and SiC, ten of this method's conduction edges were within about 0.8 eV, as often high as low. MgO's was about 3 eV too low, and that of an oxide of Al and Ti 1.5 eV too high. So a change in the barrier for electrons between insulators was no better than predicting none.", "caveats": ["By our own rule, a cell is partly crystallised if its cations' strongest Bragg peak is over half a perfect crystal's. Glassy ones have 0.15 to 0.4 of it, and some lie between.", "The hybrid's gaps of these glasses can miss those of real films by about 2 eV either way. Silica's is 9.9 eV against a measured 8.9 (Afanas'ev and Stesmans, 2000), and MgO's barriers on GaN are 2.3 eV for holes and 0.1 for electrons, against a measured 1.2 and 2.8 (Supardan and colleagues, 2019)."], "quench_ps": 13.8, "partly_crystallised": false, "strongest_bragg_peak_of_the_cations": 0.243, "barriers_ev": {"electrons": 1.463, "holes": 1.018}, "r2scan_gap_at_one_k_point_ev": 2.278, "largest_force_left_ev_angstrom": 0.094, "structure_from_learned_potential": {"lattice_angstrom": [[9.567, 5.524, 0.0], [-9.567, 5.524, 0.0], [0.0, 0.0, 44.625]], "sites_fractional": [["Ga", 0.0057, 0.5019, 0.6297], ["Ga", 0.1709, 0.8323, 0.6298], ["Ga", 0.0024, 0.9984, 0.6287], ["Ga", 0.171, 0.3346, 0.627], ["Ga", 0.3373, 0.6683, 0.6264], ["Ga", 0.3385, 0.1693, 0.6297], ["Ga", 0.4983, 0.4984, 0.6322], ["Ga", 0.6714, 0.8339, 0.6274], ["Ga", 0.5011, 0.9974, 0.6283], ["Ga", 0.6697, 0.3343, 0.6297], ["Ga", 0.8351, 0.6664, 0.6325], ["Ga", 0.8351, 0.1674, 0.6263], ["N", 0.1689, 0.6673, 0.6139], ["N", 0.3348, 0.9999, 0.6148], ["N", 0.1694, 0.1647, 0.6146], ["N", 0.3375, 0.5007, 0.614], ["N", 0.5054, 0.8345, 0.6133], ["N", 0.5042, 0.3365, 0.6152], ["N", 0.6677, 0.6629, 0.616], ["N", 0.8371, 0.0005, 0.6136], ["N", 0.6669, 0.1673, 0.6143], ["N", 0.8371, 0.5019, 0.616], ["N", 0.002, 0.8307, 0.616], ["N", 0.003, 0.3357, 0.614], ["Ga", 0.1666, 0.6668, 0.5705], ["Ga", 0.3332, 0.9999, 0.5709], ["Ga", 0.1672, 0.1659, 0.5707], ["Ga", 0.3348, 0.5001, 0.5705], ["Ga", 0.501, 0.834, 0.57], ["Ga", 0.5006, 0.3342, 0.5713], ["Ga", 0.6667, 0.6648, 0.5716], ["Ga", 0.8339, 0.9997, 0.5701], ["Ga", 0.6661, 0.167, 0.5705], ["Ga", 0.8338, 0.5006, 0.5716], ["Ga", 1.0, 0.8323, 0.5715], ["Ga", 0.0007, 0.3344, 0.5703], ["N", 0.0, 0.5, 0.5562], ["N", 0.1667, 0.8333, 0.5562], ["N", 0.0, 0.0, 0.5562], ["N", 0.1667, 0.3333, 0.5562], ["N", 0.3333, 0.6667, 0.5562], ["N", 0.3333, 0.1667, 0.5562], ["N", 0.5, 0.5, 0.5562], ["N", 0.6667, 0.8333, 0.5562], ["N", 0.5, 0.0, 0.5562], ["N", 0.6667, 0.3333, 0.5562], ["N", 0.8333, 0.6667, 0.5562], ["N", 0.8333, 0.1667, 0.5562], ["Ga", 0.0, 0.5, 0.5123], ["Ga", 0.1667, 0.8333, 0.5123], ["Ga", 0.0, 0.0, 0.5123], ["Ga", 0.1667, 0.3333, 0.5123], ["Ga", 0.3333, 0.6667, 0.5123], ["Ga", 0.3333, 0.1667, 0.5123], ["Ga", 0.5, 0.5, 0.5123], ["Ga", 0.6667, 0.8333, 0.5123], ["Ga", 0.5, 0.0, 0.5123], ["Ga", 0.6667, 0.3333, 0.5123], ["Ga", 0.8333, 0.6667, 0.5123], ["Ga", 0.8333, 0.1667, 0.5123], ["N", 0.1667, 0.6667, 0.498], ["N", 0.3333, 1.0, 0.498], ["N", 0.1667, 0.1667, 0.498], ["N", 0.3333, 0.5, 0.498], ["N", 0.5, 0.8333, 0.498], ["N", 0.5, 0.3333, 0.498], ["N", 0.6667, 0.6667, 0.498], ["N", 0.8333, 1.0, 0.498], ["N", 0.6667, 0.1667, 0.498], ["N", 0.8333, 0.5, 0.498], ["N", 0.0, 0.8333, 0.498], ["N", 1.0, 0.3333, 0.498], ["Ga", 0.1667, 0.6667, 0.4541], ["Ga", 0.3333, 1.0, 0.4541], ["Ga", 0.1667, 0.1667, 0.4541], ["Ga", 0.3333, 0.5, 0.4541], ["Ga", 0.5, 0.8333, 0.4541], ["Ga", 0.5, 0.3333, 0.4541], ["Ga", 0.6667, 0.6667, 0.4541], ["Ga", 0.8333, 1.0, 0.4541], ["Ga", 0.6667, 0.1667, 0.4541], ["Ga", 0.8333, 0.5, 0.4541], ["Ga", 0.0, 0.8333, 0.4541], ["Ga", 1.0, 0.3333, 0.4541], ["N", 0.0, 0.5, 0.4398], ["N", 0.1667, 0.8333, 0.4398], ["N", 0.0, 0.0, 0.4398], ["N", 0.1667, 0.3333, 0.4398], ["N", 0.3333, 0.6667, 0.4398], ["N", 0.3333, 0.1667, 0.4398], ["N", 0.5, 0.5, 0.4398], ["N", 0.6667, 0.8333, 0.4398], ["N", 0.5, 0.0, 0.4398], ["N", 0.6667, 0.3333, 0.4398], ["N", 0.8333, 0.6667, 0.4398], ["N", 0.8333, 0.1667, 0.4398], ["Ga", 0.0, 0.5, 0.3959], ["Ga", 0.1667, 0.8333, 0.3959], ["Ga", 0.0, 0.0, 0.3959], ["Ga", 0.1667, 0.3333, 0.3959], ["Ga", 0.3333, 0.6667, 0.3959], ["Ga", 0.3333, 0.1667, 0.3959], ["Ga", 0.5, 0.5, 0.3959], ["Ga", 0.6667, 0.8333, 0.3959], ["Ga", 0.5, 0.0, 0.3959], ["Ga", 0.6667, 0.3333, 0.3959], ["Ga", 0.8333, 0.6667, 0.3959], ["Ga", 0.8333, 0.1667, 0.3959], ["N", 0.1667, 0.6667, 0.3816], ["N", 0.3333, 1.0, 0.3816], ["N", 0.1667, 0.1667, 0.3816], ["N", 0.3333, 0.5, 0.3816], ["N", 0.5, 0.8333, 0.3816], ["N", 0.5, 0.3333, 0.3816], ["N", 0.6667, 0.6667, 0.3816], ["N", 0.8333, 1.0, 0.3816], ["N", 0.6667, 0.1667, 0.3816], ["N", 0.8333, 0.5, 0.3816], ["N", 0.0, 0.8333, 0.3816], ["N", 1.0, 0.3333, 0.3816], ["H", 0.3333, 1.0, 0.3587], ["H", 0.1667, 0.1667, 0.3587], ["H", 0.3333, 0.5, 0.3587], ["H", 0.5, 0.8333, 0.3587], ["H", 0.6667, 0.6667, 0.3587], ["H", 0.6667, 0.1667, 0.3587], ["H", 0.8333, 0.5, 0.3587], ["H", 0.0, 0.8333, 0.3587], ["H", 1.0, 0.3333, 0.3587], ["Ga", 0.0006, 0.4988, 0.9993], ["Ga", 0.165, 0.8296, 1.0], ["Ga", 0.9963, 0.9956, 0.0003], ["Ga", 0.1574, 0.3231, 0.9968], ["Ga", 0.3342, 0.6673, 0.9985], ["Ga", 0.3251, 0.1626, 0.9978], ["Ga", 0.4982, 0.4985, 0.0073], ["Ga", 0.6664, 0.835, 0.0031], ["Ga", 0.4998, 0.9993, 0.0002], ["Ga", 0.6654, 0.3316, 0.9989], ["Ga", 0.831, 0.6619, 0.0008], ["Ga", 0.8304, 0.1674, 0.9983], ["N", 0.1677, 0.6642, 0.0143], ["N", 0.3323, 1.0, 0.0135], ["N", 0.163, 0.1639, 0.0142], ["N", 0.3273, 0.495, 0.0121], ["N", 0.4968, 0.8318, 0.0149], ["N", 0.4955, 0.3291, 0.0133], ["N", 0.665, 0.6654, 0.0159], ["N", 0.8329, 0.0031, 0.0147], ["N", 0.664, 0.166, 0.0143], ["N", 0.8325, 0.4962, 0.0141], ["N", 0.9981, 0.8286, 0.0145], ["N", 0.9986, 0.3319, 0.0138], ["Ga", 0.1667, 0.6663, 0.0579], ["Ga", 0.3332, 1.0, 0.0576], ["Ga", 0.1665, 0.1668, 0.0577], ["Ga", 0.33, 0.4991, 0.0581], ["Ga", 0.4989, 0.8333, 0.0585], ["Ga", 0.4994, 0.3304, 0.0584], ["Ga", 0.6681, 0.6678, 0.0596], ["Ga", 0.8344, 0.002, 0.0583], ["Ga", 0.667, 0.1666, 0.0579], ["Ga", 0.8338, 0.4992, 0.0579], ["Ga", 0.0003, 0.8331, 0.0581], ["Ga", 0.9997, 0.3329, 0.0574], ["N", 0.0, 0.5, 0.0725], ["N", 0.1667, 0.8333, 0.0725], ["N", 0.0, 0.0, 0.0725], ["N", 0.1667, 0.3333, 0.0725], ["N", 0.3333, 0.6667, 0.0725], ["N", 0.3333, 0.1667, 0.0725], ["N", 0.5, 0.5, 0.0725], ["N", 0.6667, 0.8333, 0.0725], ["N", 0.5, 0.0, 0.0725], ["N", 0.6667, 0.3333, 0.0725], ["N", 0.8333, 0.6667, 0.0725], ["N", 0.8333, 0.1667, 0.0725], ["Ga", 0.0, 0.5, 0.1164], ["Ga", 0.1667, 0.8333, 0.1164], ["Ga", 0.0, 0.0, 0.1164], ["Ga", 0.1667, 0.3333, 0.1164], ["Ga", 0.3333, 0.6667, 0.1164], ["Ga", 0.3333, 0.1667, 0.1164], ["Ga", 0.5, 0.5, 0.1164], ["Ga", 0.6667, 0.8333, 0.1164], ["Ga", 0.5, 0.0, 0.1164], ["Ga", 0.6667, 0.3333, 0.1164], ["Ga", 0.8333, 0.6667, 0.1164], ["Ga", 0.8333, 0.1667, 0.1164], ["N", 0.1667, 0.6667, 0.1307], ["N", 0.3333, 1.0, 0.1307], ["N", 0.1667, 0.1667, 0.1307], ["N", 0.3333, 0.5, 0.1307], ["N", 0.5, 0.8333, 0.1307], ["N", 0.5, 0.3333, 0.1307], ["N", 0.6667, 0.6667, 0.1307], ["N", 0.8333, 1.0, 0.1307], ["N", 0.6667, 0.1667, 0.1307], ["N", 0.8333, 0.5, 0.1307], ["N", 0.0, 0.8333, 0.1307], ["N", 1.0, 0.3333, 0.1307], ["Ga", 0.1667, 0.6667, 0.1746], ["Ga", 0.3333, 1.0, 0.1746], ["Ga", 0.1667, 0.1667, 0.1746], ["Ga", 0.3333, 0.5, 0.1746], ["Ga", 0.5, 0.8333, 0.1746], ["Ga", 0.5, 0.3333, 0.1746], ["Ga", 0.6667, 0.6667, 0.1746], ["Ga", 0.8333, 1.0, 0.1746], ["Ga", 0.6667, 0.1667, 0.1746], ["Ga", 0.8333, 0.5, 0.1746], ["Ga", 0.0, 0.8333, 0.1746], ["Ga", 1.0, 0.3333, 0.1746], ["N", 0.0, 0.5, 0.1889], ["N", 0.1667, 0.8333, 0.1889], ["N", 0.0, 0.0, 0.1889], ["N", 0.1667, 0.3333, 0.1889], ["N", 0.3333, 0.6667, 0.1889], ["N", 0.3333, 0.1667, 0.1889], ["N", 0.5, 0.5, 0.1889], ["N", 0.6667, 0.8333, 0.1889], ["N", 0.5, 0.0, 0.1889], ["N", 0.6667, 0.3333, 0.1889], ["N", 0.8333, 0.6667, 0.1889], ["N", 0.8333, 0.1667, 0.1889], ["Ga", 0.0, 0.5, 0.2328], ["Ga", 0.1667, 0.8333, 0.2328], ["Ga", 0.0, 0.0, 0.2328], ["Ga", 0.1667, 0.3333, 0.2328], ["Ga", 0.3333, 0.6667, 0.2328], ["Ga", 0.3333, 0.1667, 0.2328], ["Ga", 0.5, 0.5, 0.2328], ["Ga", 0.6667, 0.8333, 0.2328], ["Ga", 0.5, 0.0, 0.2328], ["Ga", 0.6667, 0.3333, 0.2328], ["Ga", 0.8333, 0.6667, 0.2328], ["Ga", 0.8333, 0.1667, 0.2328], ["N", 0.1667, 0.6667, 0.2471], ["N", 0.3333, 1.0, 0.2471], ["N", 0.1667, 0.1667, 0.2471], ["N", 0.3333, 0.5, 0.2471], ["N", 0.5, 0.8333, 0.2471], ["N", 0.5, 0.3333, 0.2471], ["N", 0.6667, 0.6667, 0.2471], ["N", 0.8333, 1.0, 0.2471], ["N", 0.6667, 0.1667, 0.2471], ["N", 0.8333, 0.5, 0.2471], ["N", 0.0, 0.8333, 0.2471], ["N", 1.0, 0.3333, 0.2471], ["H", 0.3333, 1.0, 0.27], ["H", 0.1667, 0.1667, 0.27], ["H", 0.3333, 0.5, 0.27], ["H", 0.5, 0.8333, 0.27], ["H", 0.6667, 0.6667, 0.27], ["H", 0.6667, 0.1667, 0.27], ["H", 0.8333, 0.5, 0.27], ["H", 0.0, 0.8333, 0.27], ["H", 1.0, 0.3333, 0.27], ["O", 0.0883, 0.2983, 0.725], ["Zr", 0.9403, 0.1789, 0.7559], ["O", 0.1756, 0.9757, 0.787], ["O", 0.6795, 0.8316, 0.6692], ["O", 0.3531, 0.073, 0.8493], ["O", 0.9338, 0.9484, 0.9044], ["O", 0.8759, 0.033, 0.7215], ["Sc", 0.8087, 0.8086, 0.9375], ["O", 0.9126, 0.7901, 0.7354], ["Sc", 0.8586, 0.5061, 0.6991], ["O", 0.1962, 0.8324, 0.6717], ["O", 0.795, 0.6431, 0.9606], ["Sc", 0.1108, 0.1154, 0.9299], ["O", 0.6406, 0.7255, 0.7266], ["O", 0.0211, 0.5068, 0.9577], ["O", 0.0549, 0.1129, 0.8454], ["O", 0.7094, 0.3085, 0.8094], ["Sc", 0.9904, 0.3332, 0.933], ["O", 0.6203, 0.1839, 0.8545], ["Zr", 0.4004, 0.476, 0.8171], ["Zr", 0.472, 0.9862, 0.8704], ["O", 0.8245, 0.5414, 0.7789], ["O", 0.8156, 0.3156, 0.7221], ["Sc", 0.6609, 0.1829, 0.9315], ["O", 0.302, 0.5398, 0.7846], ["Sc", 0.9168, 0.6476, 0.8167], ["Zr", 0.7903, 0.9806, 0.8808], ["O", 0.9707, 0.3555, 0.7803], ["Zr", 0.0136, 0.8322, 0.8837], ["O", 0.6525, 0.3303, 0.9579], ["O", 0.2007, 0.0201, 0.7277], ["Sc", 0.1723, 0.6214, 0.8682], ["O", 0.8326, 0.0225, 0.8004], ["O", 0.8183, 0.1918, 0.9575], ["O", 0.0123, 0.5327, 0.8379], ["O", 0.1204, 0.2859, 0.9563], ["O", 0.5085, 0.987, 0.6697], ["O", 0.5694, 0.6067, 0.7851], ["O", 0.4714, 0.4742, 0.6738], ["O", 0.9537, 0.1798, 0.9016], ["Zr", 0.7273, 0.1265, 0.8173], ["Zr", 0.7395, 0.6428, 0.7574], ["Sc", 0.519, 0.8024, 0.6935], ["O", 0.64, 0.0181, 0.9034], ["O", 0.2365, 0.2624, 0.8937], ["O", 0.6895, 0.4733, 0.7282], ["Zr", 0.1195, 0.5178, 0.7998], ["O", 0.0561, 0.8401, 0.8383], ["Sc", 0.1748, 0.6659, 0.9341], ["O", 0.7161, 0.1394, 0.7688], ["O", 0.6359, 0.9509, 0.8456], ["O", 0.6512, 0.7935, 0.9048], ["O", 0.0235, 0.5271, 0.6714], ["O", 0.8381, 0.6728, 0.6748], ["Sc", 0.4652, 0.6737, 0.7575], ["Sc", 0.6711, 0.8073, 0.816], ["O", 0.9826, 0.992, 0.6705], ["O", 0.0343, 0.6368, 0.7249], ["Zr", 0.0037, 0.9894, 0.8096], ["Sc", 0.7474, 0.493, 0.9279], ["O", 0.7831, 0.5467, 0.8495], ["Sc", 0.2525, 0.8935, 0.8187], ["O", 0.1669, 0.3264, 0.668], ["O", 0.3092, 0.8572, 0.7307], ["O", 0.4727, 0.1267, 0.9059], ["O", 0.3441, 0.6775, 0.6674], ["O", 0.3618, 0.8328, 0.9079], ["O", 0.4842, 0.3753, 0.8473], ["Sc", 0.3193, 0.9943, 0.9355], ["O", 0.5366, 0.6407, 0.8422], ["Zr", 0.8332, 0.8407, 0.699], ["O", 0.885, 0.237, 0.8472], ["Zr", 0.5049, 0.005, 0.7585], ["O", 0.3177, 0.8018, 0.8487], ["O", 0.8275, 0.6817, 0.9032], ["O", 0.3696, 0.3371, 0.7276], ["Zr", 0.0971, 0.2855, 0.8686], ["O", 0.3634, 0.1758, 0.6705], ["O", 0.36, 0.2932, 0.7983], ["Sc", 0.2777, 0.178, 0.7588], ["O", 0.3395, 0.6246, 0.7202], ["O", 0.0811, 0.6961, 0.8957], ["O", 0.508, 0.999, 0.9577], ["O", 0.1815, 0.8187, 0.9589], ["O", 0.0805, 0.1411, 0.7756], ["Zr", 0.677, 0.1515, 0.6958], ["O", 0.8037, 0.3589, 0.9059], ["Sc", 0.5144, 0.3412, 0.6983], ["Zr", 0.5247, 0.8381, 0.9326], ["O", 0.2125, 0.4568, 0.8383], ["O", 0.8458, 0.7819, 0.7962], ["O", 0.5759, 0.4441, 0.9036], ["O", 0.5117, 0.1534, 0.7167], ["O", 0.2896, 0.1372, 0.9571], ["Sc", 0.3262, 0.0124, 0.6962], ["O", 0.8095, 0.8452, 0.8517], ["O", 0.9745, 0.9696, 0.96], ["O", 0.6825, 0.3367, 0.6721], ["O", 0.1771, 0.9847, 0.9063], ["O", 0.3517, 0.6817, 0.9565], ["Sc", 0.8081, 0.3738, 0.8593], ["O", 0.1305, 0.7072, 0.7908], ["O", 0.532, 0.8464, 0.7789], ["O", 0.5006, 0.2026, 0.77], ["O", 0.1297, 0.473, 0.8993], ["O", 0.4711, 0.0186, 0.8059], ["Sc", 0.2949, 0.431, 0.7019], ["Zr", 0.1911, 0.6756, 0.6974], ["Sc", 0.6568, 0.5997, 0.8717], ["O", 0.6623, 0.8304, 0.9623], ["Sc", 0.1157, 0.8318, 0.7492], ["O", 0.5991, 0.9699, 0.7212], ["Zr", 0.4936, 0.2216, 0.8172], ["Sc", 0.4152, 0.2622, 0.8857], ["O", 0.8361, 0.1703, 0.6679], ["Sc", 0.7285, 0.3392, 0.7622], ["Sc", 0.9992, 0.1717, 0.6889]]}, "structure_after_r2scan": {"lattice_angstrom": [[9.567, 5.524, 0.0], [-9.567, 5.524, 0.0], [0.0, 0.0, 44.625]], "sites_fractional": [["Ga", 0.0069, 0.5044, 0.6299], ["Ga", 0.1724, 0.8349, 0.6299], ["Ga", 0.0031, 0.0003, 0.6287], ["Ga", 0.1719, 0.3363, 0.627], ["Ga", 0.3376, 0.6696, 0.6266], ["Ga", 0.3399, 0.1712, 0.6297], ["Ga", 0.4994, 0.5002, 0.632], ["Ga", 0.672, 0.8356, 0.6274], ["Ga", 0.5024, 0.9993, 0.6284], ["Ga", 0.6709, 0.3368, 0.6296], ["Ga", 0.8362, 0.6689, 0.6323], ["Ga", 0.8363, 0.1692, 0.6266], ["N", 0.1699, 0.6696, 0.614], ["N", 0.3364, 0.002, 0.6148], ["N", 0.1706, 0.1665, 0.6146], ["N", 0.3384, 0.5025, 0.614], ["N", 0.506, 0.836, 0.6134], ["N", 0.5054, 0.3384, 0.6151], ["N", 0.6688, 0.665, 0.6159], ["N", 0.838, 0.0024, 0.6136], ["N", 0.6684, 0.1694, 0.6145], ["N", 0.8385, 0.5041, 0.616], ["N", 0.0034, 0.8329, 0.616], ["N", 0.004, 0.3378, 0.6142], ["Ga", 0.1666, 0.6671, 0.5706], ["Ga", 0.3334, 0.0002, 0.571], ["Ga", 0.1673, 0.1662, 0.5708], ["Ga", 0.3349, 0.5004, 0.5705], ["Ga", 0.501, 0.834, 0.5701], ["Ga", 0.5008, 0.3345, 0.5713], ["Ga", 0.6667, 0.6652, 0.5716], ["Ga", 0.834, 0.0001, 0.5702], ["Ga", 0.6663, 0.1673, 0.5707], ["Ga", 0.8341, 0.5011, 0.5717], ["Ga", 0.0002, 0.8326, 0.5715], ["Ga", 0.0008, 0.3348, 0.5705], ["N", 0.0, 0.5, 0.5562], ["N", 0.1667, 0.8333, 0.5562], ["N", 0.0, 0.0, 0.5562], ["N", 0.1667, 0.3333, 0.5562], ["N", 0.3333, 0.6667, 0.5562], ["N", 0.3333, 0.1667, 0.5562], ["N", 0.5, 0.5, 0.5562], ["N", 0.6667, 0.8333, 0.5562], ["N", 0.5, 0.0, 0.5562], ["N", 0.6667, 0.3333, 0.5562], ["N", 0.8333, 0.6667, 0.5562], ["N", 0.8333, 0.1667, 0.5562], ["Ga", 0.0, 0.5, 0.5123], ["Ga", 0.1667, 0.8333, 0.5123], ["Ga", 0.0, 0.0, 0.5123], ["Ga", 0.1667, 0.3333, 0.5123], ["Ga", 0.3333, 0.6667, 0.5123], ["Ga", 0.3333, 0.1667, 0.5123], ["Ga", 0.5, 0.5, 0.5123], ["Ga", 0.6667, 0.8333, 0.5123], ["Ga", 0.5, 0.0, 0.5123], ["Ga", 0.6667, 0.3333, 0.5123], ["Ga", 0.8333, 0.6667, 0.5123], ["Ga", 0.8333, 0.1667, 0.5123], ["N", 0.1667, 0.6667, 0.498], ["N", 0.3333, 1.0, 0.498], ["N", 0.1667, 0.1667, 0.498], ["N", 0.3333, 0.5, 0.498], ["N", 0.5, 0.8333, 0.498], ["N", 0.5, 0.3333, 0.498], ["N", 0.6667, 0.6667, 0.498], ["N", 0.8333, 1.0, 0.498], ["N", 0.6667, 0.1667, 0.498], ["N", 0.8333, 0.5, 0.498], ["N", 0.0, 0.8333, 0.498], ["N", 1.0, 0.3333, 0.498], ["Ga", 0.1667, 0.6667, 0.4541], ["Ga", 0.3333, 1.0, 0.4541], ["Ga", 0.1667, 0.1667, 0.4541], ["Ga", 0.3333, 0.5, 0.4541], ["Ga", 0.5, 0.8333, 0.4541], ["Ga", 0.5, 0.3333, 0.4541], ["Ga", 0.6667, 0.6667, 0.4541], ["Ga", 0.8333, 1.0, 0.4541], ["Ga", 0.6667, 0.1667, 0.4541], ["Ga", 0.8333, 0.5, 0.4541], ["Ga", 0.0, 0.8333, 0.4541], ["Ga", 1.0, 0.3333, 0.4541], ["N", 0.0, 0.5, 0.4398], ["N", 0.1667, 0.8333, 0.4398], ["N", 0.0, 0.0, 0.4398], ["N", 0.1667, 0.3333, 0.4398], ["N", 0.3333, 0.6667, 0.4398], ["N", 0.3333, 0.1667, 0.4398], ["N", 0.5, 0.5, 0.4398], ["N", 0.6667, 0.8333, 0.4398], ["N", 0.5, 0.0, 0.4398], ["N", 0.6667, 0.3333, 0.4398], ["N", 0.8333, 0.6667, 0.4398], ["N", 0.8333, 0.1667, 0.4398], ["Ga", 0.0, 0.5, 0.3959], ["Ga", 0.1667, 0.8333, 0.3959], ["Ga", 0.0, 0.0, 0.3959], ["Ga", 0.1667, 0.3333, 0.3959], ["Ga", 0.3333, 0.6667, 0.3959], ["Ga", 0.3333, 0.1667, 0.3959], ["Ga", 0.5, 0.5, 0.3959], ["Ga", 0.6667, 0.8333, 0.3959], ["Ga", 0.5, 0.0, 0.3959], ["Ga", 0.6667, 0.3333, 0.3959], ["Ga", 0.8333, 0.6667, 0.3959], ["Ga", 0.8333, 0.1667, 0.3959], ["N", 0.1667, 0.6667, 0.3816], ["N", 0.3333, 1.0, 0.3816], ["N", 0.1667, 0.1667, 0.3816], ["N", 0.3333, 0.5, 0.3816], ["N", 0.5, 0.8333, 0.3816], ["N", 0.5, 0.3333, 0.3816], ["N", 0.6667, 0.6667, 0.3816], ["N", 0.8333, 1.0, 0.3816], ["N", 0.6667, 0.1667, 0.3816], ["N", 0.8333, 0.5, 0.3816], ["N", 0.0, 0.8333, 0.3816], ["N", 1.0, 0.3333, 0.3816], ["H", 0.3333, 1.0, 0.3587], ["H", 0.1667, 0.1667, 0.3587], ["H", 0.3333, 0.5, 0.3587], ["H", 0.5, 0.8333, 0.3587], ["H", 0.6667, 0.6667, 0.3587], ["H", 0.6667, 0.1667, 0.3587], ["H", 0.8333, 0.5, 0.3587], ["H", 0.0, 0.8333, 0.3587], ["H", 1.0, 0.3333, 0.3587], ["Ga", 0.9992, 0.499, 0.9992], ["Ga", 0.1636, 0.8294, 0.9997], ["Ga", 0.9941, 0.9953, 0.9999], ["Ga", 0.1551, 0.3226, 0.9967], ["Ga", 0.3328, 0.6673, 0.9981], ["Ga", 0.3227, 0.1617, 0.9977], ["Ga", 0.497, 0.4985, 0.0067], ["Ga", 0.6641, 0.8347, 0.0026], ["Ga", 0.4979, 0.9993, 0.9997], ["Ga", 0.664, 0.332, 0.999], ["Ga", 0.8294, 0.6623, 0.0004], ["Ga", 0.8284, 0.1674, 0.998], ["N", 0.1665, 0.6642, 0.0142], ["N", 0.3307, 0.9996, 0.0135], ["N", 0.161, 0.1635, 0.0141], ["N", 0.326, 0.4949, 0.0121], ["N", 0.4952, 0.832, 0.0148], ["N", 0.4937, 0.3288, 0.0134], ["N", 0.6635, 0.6657, 0.0157], ["N", 0.8308, 0.0028, 0.0145], ["N", 0.6624, 0.1658, 0.0142], ["N", 0.8313, 0.4969, 0.0141], ["N", 0.9968, 0.8288, 0.0143], ["N", 0.9966, 0.3316, 0.0137], ["Ga", 0.1664, 0.6664, 0.0577], ["Ga", 0.3331, 0.0, 0.0574], ["Ga", 0.166, 0.1666, 0.0575], ["Ga", 0.3297, 0.4991, 0.0578], ["Ga", 0.4987, 0.8335, 0.0582], ["Ga", 0.4991, 0.3305, 0.0582], ["Ga", 0.6679, 0.6679, 0.0594], ["Ga", 0.8341, 0.002, 0.058], ["Ga", 0.6666, 0.1663, 0.0577], ["Ga", 0.8336, 0.4994, 0.0578], ["Ga", 0.0002, 0.8332, 0.0579], ["Ga", 0.9993, 0.3328, 0.0573], ["N", 0.0, 0.5, 0.0725], ["N", 0.1667, 0.8333, 0.0725], ["N", 0.0, 0.0, 0.0725], ["N", 0.1667, 0.3333, 0.0725], ["N", 0.3333, 0.6667, 0.0725], ["N", 0.3333, 0.1667, 0.0725], ["N", 0.5, 0.5, 0.0725], ["N", 0.6667, 0.8333, 0.0725], ["N", 0.5, 0.0, 0.0725], ["N", 0.6667, 0.3333, 0.0725], ["N", 0.8333, 0.6667, 0.0725], ["N", 0.8333, 0.1667, 0.0725], ["Ga", 0.0, 0.5, 0.1164], ["Ga", 0.1667, 0.8333, 0.1164], ["Ga", 0.0, 0.0, 0.1164], ["Ga", 0.1667, 0.3333, 0.1164], ["Ga", 0.3333, 0.6667, 0.1164], ["Ga", 0.3333, 0.1667, 0.1164], ["Ga", 0.5, 0.5, 0.1164], ["Ga", 0.6667, 0.8333, 0.1164], ["Ga", 0.5, 0.0, 0.1164], ["Ga", 0.6667, 0.3333, 0.1164], ["Ga", 0.8333, 0.6667, 0.1164], ["Ga", 0.8333, 0.1667, 0.1164], ["N", 0.1667, 0.6667, 0.1307], ["N", 0.3333, 1.0, 0.1307], ["N", 0.1667, 0.1667, 0.1307], ["N", 0.3333, 0.5, 0.1307], ["N", 0.5, 0.8333, 0.1307], ["N", 0.5, 0.3333, 0.1307], ["N", 0.6667, 0.6667, 0.1307], ["N", 0.8333, 1.0, 0.1307], ["N", 0.6667, 0.1667, 0.1307], ["N", 0.8333, 0.5, 0.1307], ["N", 0.0, 0.8333, 0.1307], ["N", 1.0, 0.3333, 0.1307], ["Ga", 0.1667, 0.6667, 0.1746], ["Ga", 0.3333, 1.0, 0.1746], ["Ga", 0.1667, 0.1667, 0.1746], ["Ga", 0.3333, 0.5, 0.1746], ["Ga", 0.5, 0.8333, 0.1746], ["Ga", 0.5, 0.3333, 0.1746], ["Ga", 0.6667, 0.6667, 0.1746], ["Ga", 0.8333, 1.0, 0.1746], ["Ga", 0.6667, 0.1667, 0.1746], ["Ga", 0.8333, 0.5, 0.1746], ["Ga", 0.0, 0.8333, 0.1746], ["Ga", 1.0, 0.3333, 0.1746], ["N", 0.0, 0.5, 0.1889], ["N", 0.1667, 0.8333, 0.1889], ["N", 0.0, 0.0, 0.1889], ["N", 0.1667, 0.3333, 0.1889], ["N", 0.3333, 0.6667, 0.1889], ["N", 0.3333, 0.1667, 0.1889], ["N", 0.5, 0.5, 0.1889], ["N", 0.6667, 0.8333, 0.1889], ["N", 0.5, 0.0, 0.1889], ["N", 0.6667, 0.3333, 0.1889], ["N", 0.8333, 0.6667, 0.1889], ["N", 0.8333, 0.1667, 0.1889], ["Ga", 0.0, 0.5, 0.2328], ["Ga", 0.1667, 0.8333, 0.2328], ["Ga", 0.0, 0.0, 0.2328], ["Ga", 0.1667, 0.3333, 0.2328], ["Ga", 0.3333, 0.6667, 0.2328], ["Ga", 0.3333, 0.1667, 0.2328], ["Ga", 0.5, 0.5, 0.2328], ["Ga", 0.6667, 0.8333, 0.2328], ["Ga", 0.5, 0.0, 0.2328], ["Ga", 0.6667, 0.3333, 0.2328], ["Ga", 0.8333, 0.6667, 0.2328], ["Ga", 0.8333, 0.1667, 0.2328], ["N", 0.1667, 0.6667, 0.2471], ["N", 0.3333, 1.0, 0.2471], ["N", 0.1667, 0.1667, 0.2471], ["N", 0.3333, 0.5, 0.2471], ["N", 0.5, 0.8333, 0.2471], ["N", 0.5, 0.3333, 0.2471], ["N", 0.6667, 0.6667, 0.2471], ["N", 0.8333, 1.0, 0.2471], ["N", 0.6667, 0.1667, 0.2471], ["N", 0.8333, 0.5, 0.2471], ["N", 0.0, 0.8333, 0.2471], ["N", 1.0, 0.3333, 0.2471], ["H", 0.3333, 1.0, 0.27], ["H", 0.1667, 0.1667, 0.27], ["H", 0.3333, 0.5, 0.27], ["H", 0.5, 0.8333, 0.27], ["H", 0.6667, 0.6667, 0.27], ["H", 0.6667, 0.1667, 0.27], ["H", 0.8333, 0.5, 0.27], ["H", 0.0, 0.8333, 0.27], ["H", 1.0, 0.3333, 0.27], ["O", 0.0919, 0.3052, 0.7249], ["Zr", 0.9421, 0.1877, 0.7557], ["O", 0.177, 0.9862, 0.787], ["O", 0.6799, 0.8358, 0.6692], ["O", 0.3575, 0.0871, 0.8495], ["O", 0.9312, 0.9507, 0.9042], ["O", 0.8791, 0.0394, 0.7216], ["Sc", 0.8041, 0.8099, 0.9368], ["O", 0.9148, 0.7955, 0.7351], ["Sc", 0.8614, 0.5136, 0.6989], ["O", 0.1998, 0.8387, 0.6717], ["O", 0.7933, 0.6457, 0.9604], ["Sc", 0.1071, 0.1177, 0.9294], ["O", 0.6437, 0.7331, 0.7268], ["O", 0.0175, 0.508, 0.9578], ["O", 0.0797, 0.1423, 0.8428], ["O", 0.7156, 0.3186, 0.8097], ["Sc", 0.9856, 0.335, 0.9327], ["O", 0.6232, 0.1947, 0.8547], ["Zr", 0.4056, 0.4883, 0.8165], ["Zr", 0.4761, 0.9952, 0.8696], ["O", 0.8271, 0.5502, 0.7789], ["O", 0.8184, 0.321, 0.722], ["Sc", 0.6564, 0.1852, 0.9315], ["O", 0.3058, 0.5532, 0.7849], ["Sc", 0.9203, 0.6574, 0.8161], ["Zr", 0.7915, 0.991, 0.8809], ["O", 0.975, 0.3665, 0.7801], ["Zr", 0.0091, 0.8334, 0.8835], ["O", 0.6528, 0.3337, 0.9582], ["O", 0.2024, 0.0275, 0.728], ["Sc", 0.177, 0.6328, 0.8683], ["O", 0.8366, 0.0362, 0.7997], ["O", 0.8149, 0.1917, 0.9574], ["O", 0.016, 0.5419, 0.838], ["O", 0.1164, 0.2865, 0.9563], ["O", 0.5128, 0.9905, 0.6696], ["O", 0.5704, 0.6164, 0.7846], ["O", 0.4745, 0.4783, 0.6735], ["O", 0.9577, 0.1852, 0.9013], ["Zr", 0.731, 0.1363, 0.8172], ["Zr", 0.7412, 0.6511, 0.7573], ["Sc", 0.5202, 0.812, 0.693], ["O", 0.6383, 0.0235, 0.9034], ["O", 0.2382, 0.269, 0.8945], ["O", 0.6924, 0.4794, 0.7283], ["Zr", 0.1224, 0.5286, 0.7998], ["O", 0.0579, 0.8504, 0.8385], ["Sc", 0.1727, 0.6647, 0.9337], ["O", 0.7189, 0.1492, 0.7688], ["O", 0.6368, 0.961, 0.8456], ["O", 0.6512, 0.8014, 0.9041], ["O", 0.0254, 0.5333, 0.6715], ["O", 0.8391, 0.6772, 0.6746], ["Sc", 0.4685, 0.686, 0.7573], ["Sc", 0.6758, 0.8195, 0.815], ["O", 0.9839, 0.9957, 0.6704], ["O", 0.0355, 0.6425, 0.7249], ["Zr", 0.0045, 0.0009, 0.8105], ["Sc", 0.7495, 0.4958, 0.928], ["O", 0.7884, 0.5551, 0.8495], ["Sc", 0.2535, 0.9066, 0.8186], ["O", 0.1696, 0.3308, 0.6678], ["O", 0.3103, 0.8635, 0.7306], ["O", 0.4692, 0.1256, 0.9058], ["O", 0.3443, 0.6804, 0.6674], ["O", 0.3576, 0.8294, 0.9073], ["O", 0.4879, 0.3865, 0.8478], ["Sc", 0.3138, 0.9933, 0.9349], ["O", 0.5482, 0.6516, 0.8419], ["Zr", 0.8339, 0.8455, 0.6989], ["O", 0.888, 0.2445, 0.8478], ["Zr", 0.5104, 0.0172, 0.7585], ["O", 0.3181, 0.8134, 0.8485], ["O", 0.8191, 0.6821, 0.9026], ["O", 0.3712, 0.3418, 0.7271], ["Zr", 0.1045, 0.2988, 0.8687], ["O", 0.3665, 0.1796, 0.6703], ["O", 0.3686, 0.3072, 0.7977], ["Sc", 0.2755, 0.1863, 0.759], ["O", 0.3427, 0.632, 0.7202], ["O", 0.0776, 0.6997, 0.8957], ["O", 0.5042, 0.0003, 0.9575], ["O", 0.1791, 0.8183, 0.9588], ["O", 0.0827, 0.1511, 0.7755], ["Zr", 0.6801, 0.1577, 0.6957], ["O", 0.8066, 0.3613, 0.9065], ["Sc", 0.517, 0.3467, 0.6985], ["Zr", 0.5216, 0.8397, 0.9318], ["O", 0.2197, 0.4718, 0.8389], ["O", 0.846, 0.7892, 0.7958], ["O", 0.5754, 0.4354, 0.9038], ["O", 0.5141, 0.1587, 0.7167], ["O", 0.2859, 0.1355, 0.9572], ["Sc", 0.3275, 0.0182, 0.6966], ["O", 0.8307, 0.8832, 0.8487], ["O", 0.9705, 0.9703, 0.9597], ["O", 0.6852, 0.3411, 0.6719], ["O", 0.1744, 0.9879, 0.9056], ["O", 0.3497, 0.6827, 0.9565], ["Sc", 0.8126, 0.3811, 0.8594], ["O", 0.1302, 0.7182, 0.7912], ["O", 0.5388, 0.859, 0.7795], ["O", 0.5085, 0.2136, 0.7699], ["O", 0.1302, 0.4813, 0.8999], ["O", 0.4718, 0.0291, 0.8062], ["Sc", 0.2982, 0.438, 0.7015], ["Zr", 0.1935, 0.6819, 0.6978], ["Sc", 0.6462, 0.5834, 0.8713], ["O", 0.6568, 0.8291, 0.9619], ["Sc", 0.117, 0.8392, 0.7495], ["O", 0.6021, 0.9768, 0.7215], ["Zr", 0.4994, 0.2333, 0.8168], ["Sc", 0.4092, 0.257, 0.8846], ["O", 0.8389, 0.1738, 0.6681], ["Sc", 0.7342, 0.3501, 0.7621], ["Sc", 0.0035, 0.1763, 0.689]]}, "definitions": "The barrier for holes is the channel's valence edge less the insulator's, and that for electrons is the insulator's conduction edge less the channel's. By our own rule, the glass's valence edge passes over one filled level for every 20 anions, which in oxides usually puts it 0.2 to 0.7 eV under the highest, and with nitrogen can put it further. Its conduction edge passes over up to as many empty levels that are spread over fewer than ten atoms.", "run_times": ["r²SCAN and HSE06 on the channel's crystal (4 atoms): 11 s on 16 vCPUs (Intel Xeon).", "melt, quench and vibrations of the glass with PET-MAD, 6 runs (108 atoms): 1,836 to 2,384 s each on 4 vCPUs (AMD EPYC).", "r²SCAN relaxation of the glass in the DFT code, 6 runs (108 atoms): 117 to 609 s each on 16 vCPUs (AMD EPYC, Intel Xeon).", "levels of the glass in the DFT code, once with HSE06 and twice with dielectric-dependent PBE0, 6 runs (108 atoms): 247 to 283 s each on 16 vCPUs (AMD EPYC).", "melt and quench of the insulator on the channel with PET-MAD, 10 runs (285 atoms): 759 to 3,774 s each on 16 vCPUs (AMD EPYC, Intel Xeon).", "r²SCAN relaxation of the stack in the DFT code, 10 runs (375 atoms): 328 to 643 s each on 16 vCPUs (AMD EPYC, Intel Xeon)."]}